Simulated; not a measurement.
{"formula": "Fe2RhPt3", "space_group": "Cmmm", "property": "orbital make-up of the electronic states", "method": {"name": "r²SCAN, with Löwdin's projections of the states", "program": "our DFT code", "known_error": "In our tests on 61 crystals, our DFT code and VASP agreed within 0.05 eV on a centre and 1 point on a share nine times in ten, but another choice of orbitals often changes a share by 10 to 60% of itself, and typically moves a centre by 0.1 eV, or by 0.3 for an early metal's d and 0.7 for a metal's p."}, "notes": ["Our DFT code projects the states on free atoms' orbitals, made orthogonal by Löwdin's method, and our own script averages over energy, so counts and shares are approximate.", "A shell's centre is the mean energy of the middle 80% of its filled states, over all its element's atoms, and its marks are the means around their 10% and 90% points. Its count includes its share of the bonds, so a formally empty shell has one too.", "Energies are from the Fermi level, and states are counted down to −12 eV. A shell may have gaps between its marks, so its centre is a mean and needn't be a level. Weight in a distant band can pull a mark far out, and the centre too.", "Densities of states are of both spins, and are converged to about 5%, except beside narrow peaks and in dips. Those at the Fermi level are averaged over about 0.1 eV, so beside a steep edge they take in its tail.", "The rest of the states lies in shells that aren't named, such as most elements' outer s, or in no orbital, as between the atoms. Most metals' empty p shells aren't projected on, so their neighbours' counts and shares take in part of that weight.", "These states are calculated without spin–orbit coupling, which would split Pt 5d.", "The remaining notes are on the crystal's structure and ground state.", "r²SCAN puts the magnetic metals Cr, Fe and Co too low in energy beside many of their compounds, so one that has been made can seem unstable, most of all where that element is among its competing phases.", "The magnetic orders were compared without spin–orbit coupling, which is strong on Rh, and can change which is lowest.", "r²SCAN can give a metal moments that are too large, or that the real one lacks, and can choose the wrong order."], "structure": {"cell": {"a": 3.847, "b": 11.552, "c": 3.838}, "sites": [["Fe", "4i", 0, 0.3365, 0], ["Rh", "2a", 0, 0, 0], ["Pt", "2c", 0.5, 0, 0.5], ["Pt", "4j", 0, 0.1683, 0.5]], "relaxed_in": "r²SCAN", "starting_structure": "a calculated one from the Alexandria database"}, "values": {"filled_shells": {"Fe 3d": {"electrons_per_atom": 6.4, "centre_eV": -3.7, "lower_mark_eV": -5.8, "upper_mark_eV": -1.1}, "Rh 4d": {"electrons_per_atom": 8.3, "centre_eV": -2.7, "lower_mark_eV": -5.7, "upper_mark_eV": -0.7}, "Pt 5d": {"electrons_per_atom": 9.0, "centre_eV": -3.78, "lower_mark_eV": -6.1, "upper_mark_eV": -1.2}}, "states_at_the_fermi_level_per_eV_per_atom": 0.76, "mean_states_per_eV_per_atom_in_ranges_from_the_fermi_level": {"−1.5 to 0 eV": 1.0, "−0.3 to 0 eV": 0.62, "0 to 0.3 eV": 0.68, "0 to 1.5 eV": 0.94}, "shares_at_the_fermi_level_percent": {"Fe 3d": 43, "Pt 5d": 26, "Rh 4d": 20, "the rest": 11}, "states_at_the_fermi_level_per_eV_per_atom_of_its_element": {"Fe 3d": 0.98, "Rh 4d": 0.91, "Pt 5d": 0.39}}, "ground_state": {"method": "r²SCAN", "program": "our DFT code", "energy_above_hull_meV_per_atom": 11, "magnetic_order": "ferromagnetic"}, "notes_on_the_results": {"notes": ["Within 1.5 eV of the Fermi level the density of states, per eV and atom and averaged over about 0.1 eV, is highest (1.54) at the lower end of that range. Within 1.5 eV of the Fermi level it is lowest (0.54) at −0.25 eV."]}, "run_times": {"this_property": ["Our DFT code, r²SCAN single point with density of states (6 atoms, 900 k-points, 5,508-point k-mesh for the density of states, spin-polarised): 53 s on 16 vCPUs (AMD EPYC)."]}}